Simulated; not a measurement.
{"formula": "NaMgSb", "space_group": "P4/nmm", "property": "refractive index and optical absorption", "method": {"name": "r²SCAN+rVV10 by independent particles, moved to HSE06's gap, without excitons, local fields, phonons or spin–orbit coupling", "program": "dft", "known_error": "In our tests on 54 crystals with direct gaps over 1.2 eV, it missed the refractive index measured below the gap by 3% on average, while Abbe numbers were about a quarter too high, and absorption near the edge was often only half the measured."}, "notes": ["If p, d or f levels of Sb form a band edge, spin–orbit coupling mixes them, which can brighten a weak or forbidden transition, though not one that parity forbids, and can shrink the spread between polarisations.", "The onsets share the error of HSE06's gap. In our tests on 150 semiconductors to which it gave 1 to 4 eV, HSE06 missed the measured gap by 0.3 eV on average, and was up to about 1 eV too narrow in ionic ones.", "Coordinates of k are in the reciprocal axes of the conventional cell.", "The remaining notes are on the crystal's structure and ground state.", "The gap in r²SCAN+rVV10 is typically 20 to 30% too narrow, by our tests.", "With spin–orbit coupling a gap in r²SCAN+rVV10 is usually too narrow, so it needn't be nearer the real one than the gap without."], "caution": "Some of these results are doubtful; see the notes after them.", "structure": {"origin_choice": 2, "cell": {"a": 4.624, "c": 7.598}, "sites": [["Na", "2c", 0.25, 0.25, 0.3586], ["Mg", "2a", 0.75, 0.25, 0], ["Sb", "2c", 0.25, 0.25, 0.7736]], "relaxed_in": "r²SCAN+rVV10", "starting_structure": "a measured one from the Crystallography Open Database"}, "values": {"refractive_index_at_long_wavelengths": 2.88, "electronic_permittivity": 8.3, "refractive_index_at_589_nm": 3.43, "refractive_index_at_589_nm_by_polarisation": {"across c": 3.49, "along c": 3.32}, "birefringence_at_long_wavelengths": 0.066, "birefringence_at_589_nm": 0.165, "abbe_number": null, "onset_of_direct_absorption_at_1_per_μm_eV": 2.05, "onset_above_band_gap_eV": 0.47, "onset_of_direct_absorption_at_10_per_μm_eV": 2.8, "direct_absorption_at_589_nm_per_μm": 1.3, "efficiency_of_an_ideal_solar_cell_0.5_μm_thick_by_direct_absorption_percent": 17.5}, "ground_state": {"method": "r²SCAN+rVV10", "program": "dft", "energy_above_hull_meV_per_atom": 0, "magnetic_order": "none"}, "notes_on_the_results": {"notes": ["Every transition is moved up by 0.10 eV, which makes the least direct gap 1.71 eV, as in HSE06. The band gap in HSE06 is 1.59 eV, and without phonons nothing is absorbed between the two.", "The transition across r²SCAN+rVV10's least direct gap, at a point near k = (0, 0, 0.07), is weak: its Kane energy 2|p|²/m is 0.58 eV, as a mean over polarisations (0.88 across c and 0.00 along c). That is summed over the 2 transitions within about 0.03 eV of the lowest. The first transition at that point whose mean Kane energy is 1 eV or more lies 0.39 eV higher.", "Direct absorption that is under 1 per μm, but can still matter in a thick piece, begins at the least direct gap of 1.71 eV.", "Some polarisation reaches 1 per μm at 2.02 eV, and at 2.36 eV all of them do, a spread of 0.35 eV. By axis, it is first reached at 2.02 eV across c and 2.36 eV along c.", "Up to 9 eV, the mean ε₂, smoothed, has a peak of 25 at 3.6 eV.", "Light of 589 nm lies above the direct gap, so the index there is the real part of a complex one, which we haven't tested and which can change fast with the wavelength. The mean index rises by 0.5305 from 656 to 486 nm, for an Abbe number of 4.6, which doesn't count, since the crystal absorbs at or near those wavelengths.", "Sunlight (AM1.5G) offers 26.0 mA/cm² above the band gap of 1.59 eV, of which a film 500 nm thick on a mirror, with no reflection at its front, absorbs 15.0 by direct transitions. With only the radiative loss of a perfect absorber with that gap, a film's efficiency would be 17.5%.", "Spin–orbit coupling, which is left out, narrows the least direct gap by 0.21 eV, and may move the onsets by as much. The absorption at 589 nm could then be much stronger."]}, "run_times": {"this_property": ["HSE06 single point with band energies (6 atoms, 108 k-points, bands at 7 k-points): 17 s on 16 vCPUs (AMD EPYC).", "r²SCAN+rVV10 single point with independent-particle optics, 2 runs (6 atoms, 100 k-points): 10 s (1 k-point for the optics, 12 empty bands) and 2.1 min (30 empty bands) on 4 vCPUs (AMD EPYC).", "Together these used 14 vCPU-minutes."]}}